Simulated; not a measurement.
{"formula": "La2Mg5", "space_group": "Ibam", "property": "electric field gradients and quadrupole couplings", "method": {"name": "r²SCAN", "program": "dft", "known_error": "In our tests on 74 crystals, 83 quadrupole couplings of various elements lay typically 10% from the measured ones, and within 25% four times in five, though small ones can be far off."}, "notes": ["The gradients are for atoms at rest. Vzz is the tensor's principal value of largest size. A coupling is the size of eQVzz/h, for the isotope's tabulated quadrupole moment Q (Stone, IAEA, INDC(NDS)-0833, 2021). A site's number counts its element's sites in the structure's order."], "caution": "Some of these results are doubtful; see the notes after them.", "values": {"sites": {"La": {"Vzz_1e21_V_per_m2": -4.62, "asymmetry": 0.5, "Vzz_axis": "along c (towards a neighbouring Mg)", "isotope": "139La", "quadrupole_coupling_size_MHz": 23.0, "highest_NQR_line_MHz": 4.81}, "Mg1": {"Vzz_1e21_V_per_m2": -0.42, "asymmetry": 0.3, "isotope": "25Mg", "quadrupole_coupling_size_MHz": 2.0, "highest_NQR_line_MHz": 0.589}, "Mg2": {"Vzz_1e21_V_per_m2": -0.37, "asymmetry": 0.27, "isotope": "25Mg", "quadrupole_coupling_size_MHz": 1.76, "highest_NQR_line_MHz": 0.522}, "Mg3": {"Vzz_1e21_V_per_m2": -0.26, "asymmetry": 0.47, "isotope": "25Mg", "quadrupole_coupling_size_MHz": 1.26, "highest_NQR_line_MHz": 0.364}}}, "structure": {"cell": {"a": 7.471, "b": 14.735, "c": 7.258}, "sites": [["La", "8j", 0.2072, 0.3901, 0], ["Mg", "4a", 0, 0, 0.25], ["Mg", "8g", 0, 0.2363, 0.25], ["Mg", "8j", 0.2442, 0.1297, 0]], "relaxed_in": "r²SCAN", "starting_structure": "a calculated one from the Alexandria database"}, "ground_state": {"method": "r²SCAN", "program": "dft", "energy_above_hull_meV_per_atom": 91, "magnetic_order": "none"}, "notes_on_the_results": {"notes": ["At Mg1, Mg2 and Mg3, a coarser mesh of k-points may change the gradient by up to a quarter, or by 0.04 × 10²¹ V/m² where it is small."]}, "run_times": {"this_property": ["r²SCAN single point with electric field gradients, 2 runs (14 atoms): 8 s (245 k-points) and 17 s (432 k-points) on 16 vCPUs (AMD EPYC)."]}}